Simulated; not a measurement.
{"formula": "ZnTi2Sn2O7", "space_group": "C2/c", "property": "electric field gradients and quadrupole couplings", "method": {"name": "r²SCAN+rVV10", "program": "dft", "known_error": "In our tests on 74 crystals, 83 quadrupole couplings of various elements lay typically 10% from the measured ones, and within 25% four times in five, though small ones can be far off."}, "notes": ["The gradients are for atoms at rest. Vzz is the tensor's principal value of largest size. A coupling is the size of eQVzz/h, for the isotope's tabulated quadrupole moment Q (Stone, IAEA, INDC(NDS)-0833, 2021). A site's number counts its element's sites in the structure's order.", "Spin–orbit coupling is left out, which can move the gradients at and beside Sn. In our tests it moved some heavy elements' by next to nothing, and Bi's in Bi₂Se₃ by over half.", "The remaining notes are on the crystal's structure and ground state.", "In a wide-gap oxide of Ti, V, Nb, Ta, Mo or W, the gap in r²SCAN+rVV10 is typically 0 to 15% below the measured edge of absorption, by our tests."], "caution": "Some of these results are doubtful; see the notes after them.", "values": {"sites": {"Zn": {"Vzz_1e21_V_per_m2": 3.1, "asymmetry": 0.23, "Vzz_axis": "at 72° to its shortest bond (to O)", "isotope": "67Zn", "quadrupole_coupling_size_MHz": 9.14, "highest_NQR_line_MHz": 2.71}, "Ti": {"Vzz_1e21_V_per_m2": 4.84, "asymmetry": 0.32, "isotope": "49Ti", "quadrupole_coupling_size_MHz": 28.9, "highest_NQR_line_MHz": 6.13}, "Sn": {"Vzz_1e21_V_per_m2": -26.2, "asymmetry": 0.37}, "O1": {"Vzz_1e21_V_per_m2": -1.15, "asymmetry": 0.81, "isotope": "17O", "quadrupole_coupling_size_MHz": 0.71, "highest_NQR_line_MHz": 0.194}, "O2": {"Vzz_1e21_V_per_m2": 4.36, "asymmetry": 0.79, "isotope": "17O", "quadrupole_coupling_size_MHz": 2.7, "highest_NQR_line_MHz": 0.739}, "O3": {"Vzz_1e21_V_per_m2": 4.01, "asymmetry": 0.2, "isotope": "17O", "quadrupole_coupling_size_MHz": 2.48, "highest_NQR_line_MHz": 0.739}, "O4": {"Vzz_1e21_V_per_m2": 4.02, "asymmetry": 0.85, "isotope": "17O", "quadrupole_coupling_size_MHz": 2.49, "highest_NQR_line_MHz": 0.674}}}, "structure": {"cell": {"a": 8.913, "b": 10.092, "c": 9.061, "beta": 112.84}, "sites": [["Zn", "4e", 0, 0.2312, 0.25], ["Ti", "8f", 0.1151, 0.2123, 0.6276], ["Sn", "8f", 0.2199, 0.5111, 0.4766], ["O", "4e", 0, 0.8331, 0.25], ["O", "8f", 0.0564, 0.1206, 0.4395], ["O", "8f", 0.1185, 0.3855, 0.5917], ["O", "8f", 0.18, 0.3565, 0.2856]], "relaxed_in": "r²SCAN+rVV10", "starting_structure": "a calculated one from the Alexandria database"}, "ground_state": {"method": "r²SCAN+rVV10", "program": "dft", "energy_above_hull_meV_per_atom": 161, "magnetic_order": "none"}, "notes_on_the_results": {"notes": ["Where the asymmetry is near 1, Vzz's sign and axis say little."]}, "run_times": {"this_property": ["r²SCAN+rVV10 single point with electric field gradients (24 atoms, 96 k-points): 22 s on 16 vCPUs (AMD EPYC)."]}}